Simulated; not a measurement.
{"formula": "BaRh4Se8", "space_group": "C2/m", "property": "spin–orbit splittings at the band edges", "method": {"name": "r²SCAN with spin–orbit coupling", "program": "dft", "known_error": "In our tests on 11 semiconductors with no atom heavier than tellurium, r²SCAN's split-off energies were typically 5% under the measured ones (in Carrier and Wei, arXiv:cond-mat/0403409), while its gaps are usually too narrow, and its spin splittings have had only one test against measurement (Sakano et al., arXiv:1205.3005)."}, "notes": ["The bands, and so the gap, were made self-consistent with spin–orbit coupling, with no atom moved.", "The crystal has an inversion, which with time reversal keeps every level twofold, so no band's spins are split.", "Coordinates of k are in the reciprocal axes of the conventional cell."], "values": {"r²SCAN_gap_without_the_coupling_eV": 0.56, "r²SCAN_gap_with_the_coupling_eV": 0.54, "valence_top_at": "near k = (1, 0.04, 0)", "conduction_bottom_at": "near k = (0.01, 0.36, 0.49)", "valence_spin_splitting_meV": 0, "valence_spin_splitting_coefficient_α_eV_Å": 0, "conduction_spin_splitting_meV": 0, "conduction_spin_splitting_coefficient_α_eV_Å": 0}, "structure": {"cell": {"a": 16.044, "b": 3.797, "c": 11.581, "beta": 128.58}, "sites": [["Ba", "2a", 0, 0, 0], ["Rh", "4i", 0.1329, 0, 0.4637], ["Rh", "4i", 0.3342, 0, 0.1779], ["Se", "4i", 0.0477, 0, 0.7647], ["Se", "4i", 0.2979, 0, 0.9316], ["Se", "4i", 0.3347, 0, 0.6532], ["Se", "4i", 0.3957, 0, 0.4296]], "relaxed_in": "r²SCAN", "starting_structure": "a guess, made by putting other elements into another crystal's structure, and relaxing or resizing it with learned potentials"}, "ground_state": {"method": "r²SCAN", "program": "dft", "energy_above_hull_meV_per_atom": 0, "magnetic_order": "none"}, "notes_on_the_results": {"notes": ["Without the coupling, neither edge is a threefold level that lies clear of the other bands, so no split-off energy is given.", "The remaining notes are on the crystal's structure and ground state.", "At its size, the gap in r²SCAN is typically 20 to 40% too narrow, by our tests, and can be under half the real one."]}, "run_times": {"this_property": ["r²SCAN+SOC single point with band energies (13 atoms, 60 k-points, with a search for the band edges over many further k-points): 23 s on 16 vCPUs (AMD EPYC)."]}}